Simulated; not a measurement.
{"title": "Electromigration: the electrons' wind on dissolved Zr as it jumps into a vacancy of W", "method": "Plane-wave PAW DFT, at 570 eV with a Fermi–Dirac smearing of 0.1 eV and no spin–orbit coupling, in a cell of 64 sites at the cold lattice. r²SCAN relaxed this named jump's ends, from shaken starts, and its path, by a nudged elastic band of five images, and searched its start and top for lower electronic states. Other routes through the crystal weren't searched here. On a spline through that band, and with no further relaxation, 9 images (half of them by symmetry) gave self-consistent Hamiltonians on 5×5×5 k-points, which the program projected on s, p and d orbitals on 2×2×2. The highest energy is that of a parabola through the top three. The wind is from our own script, and not from that program. It sets each Hamiltonian into the infinite crystal, solves for the scattered waves at the Fermi level (broadened by 0.06 eV) to all orders, fills them as a current would with one relaxation time for all, and sums their work on the atom and its yielding neighbours. Between images it interpolates the Hamiltonians by a cubic, and takes more points of that wherever the force peaks. PBEsol, RPBE and LAK take the same path, scaled to each one's own volume of the crystal, and start from the same spin state. This is a jump in the bulk, whereas atoms in a thin line mostly move along its boundaries and faces. LAK's energies aren't given.", "our tests": "From cells of 64 sites to ones of 108 or 125, r²SCAN's K changed by 1 to 11% for the own atoms of Al, Cu and Mo, by 9 µΩ·cm (over half of a value near zero) for Rh's, and by 40% for Ni in NiAl. From about 100 sites to twice as many, it changed by 7% for that jump and by 4% for one of Al in CuAl2. Twice as many images changed it by 2% or less for Mn in Cu and Nb in Al3Nb, by 3 and 12 µΩ·cm (17% and nearly all, of values near zero) for Ir in IrAl and Rh in RhSi, and by 6 to 48% for Co in Cu, Rh, Ir, W and Co2Si, whose electronic state seems to switch on the way. A band of 11 images changed it by at most 5% in five crooked jumps, and twice the broadening raised Mo's by 11%. On unrelaxed jumps in PBEsol, a rough second route through the program's own linear response gave the force at the top within about 15% in Cu and Al and 35% in Mo. The single relaxation time is untested, and matters most where electrons and holes nearly cancel.", "lab check": "This method missed its lab check. Against 14 firmly measured effective charges times resistivities, nearly all in noble or simple metals, the main method had the wrong sign in 1 (sodium, whose cold cell distorted), and erred by a factor of 1.7 on average, with a wrong sign counted as tenfold. Against 14 less certain ones it had the wrong sign in 4, and the factor was 3.3. In transition metals its sign was wrong in 3 of 4. Most measurements include the direct force, and laboratories differ severalfold. We found none for Ru, Mo, Rh, Ir, W or a compound.", "host": {"formula": "W", "structure": "bcc", "space group": "Im-3m (229)", "a, b and c in r²SCAN, Å": [3.169, 3.169, 3.169]}, "jump": {"sites": "from the W site to another", "length, Å": 2.74, "in units of a, b and c": [0.5, 0.5, 0.5]}, "result": {"about": "K is the current's work over the whole jump, divided by the jump's length, the charge e and the current density. It's negative where the atom is pushed along the electrons' flow, towards the anode, and K over the metal's resistivity is the wind's part of this jump's effective charge Z*. The field's direct force isn't in it. An element's measured Z* combines all the jumps that carry it through the crystal, and a solute's also has the flow of vacancies around it.", "the wind's coefficient K, in µΩ·cm, for a current along the jump": {"r²SCAN": 42, "PBEsol": 58, "RPBE": 50, "LAK": 26}, "K with the Fermi level 0.05 eV lower and higher, in r²SCAN": [35, 49], "direction": "As calculated, with the current along the jump, the wind pushes it against the electrons' flow in each method, and their range is 73% of their mean. K's real sign may be the opposite, since this method often had the wrong sign against the few, uncertain measurements in transition metals.", "the size of its mean force at 10 MA/cm², in r²SCAN, eV/µm": 0.042, "the highest energy over the start, with no current, eV": {"r²SCAN": 1.08, "PBEsol": 1.04, "RPBE": 0.98}, "rates": {"about": "The common logarithm of (kT/h) exp(−E/kT), per second, for this jump once the vacancy is there, with the highest energy as E. The prefactor is assumed, so it may be a power of ten or two off. In our tests, larger cells changed such barriers by up to 7%, or by up to about 2.5 powers of ten at 105 °C.", "105 °C": {"r²SCAN": -1.5, "PBEsol": -1.0, "RPBE": -0.2}, "400 °C": {"r²SCAN": 5.1, "PBEsol": 5.4, "RPBE": 5.8}}}, "along the path, in r²SCAN": {"the atom's progress along the jump at each image, Å": [0.19, 0.46, 0.75, 1.07, 1.37, 1.68, 1.99, 2.28, 2.56], "energy at each image, eV": [0.0, 0.25, 0.75, 1.04, 1.08, 1.04, 0.75, 0.25, 0.0], "K in each stretch between images, µΩ·cm": [65, -43, 34, 138, 137, 34, -43, 65], "its nearest atoms in r²SCAN, Å": {"at the start": ["3 W at 2.76", "3 W at 2.83", "1 W at 2.96", "3 W at 3.09", "3 W at 3.27"], "at the top": ["6 W at 2.74"]}, "the whole defect's resistivity, µΩ·cm per at.%": {"by our script, with Ziman's formula, along the jump": {"at the start": 15.7, "at the middle image": 18.4}}}, "series": ["The electrons' wind on dissolved Zr in conductors for wiring", "The electrons' wind on atoms that jump 2.74 Å into a vacancy of W"], "structures, in r²SCAN": {"crystal": {"primitive vectors, Å": [[-1.5845, 1.5845, 1.5845], [1.5845, -1.5845, 1.5845], [1.5845, 1.5845, -1.5845]], "atoms, Å": ["W 0 0 0"], "supercell, in primitive vectors": [[4, 0, 0], [0, 4, 0], [0, 0, 4]]}, "the jump's two sites, Å": [[0.0, 0.0, 0.0], [1.5845, 1.5845, 1.5845]], "the atom and its nearest at the start, from its first site": ["Zr 0.108 0.108 0.108", "W 1.629 1.63 -1.621", "W -1.62 1.63 1.629", "W 1.631 -1.619 1.63", "W -1.589 -1.589 1.606", "W -1.589 1.606 -1.589", "W 1.606 -1.589 -1.589", "W -1.601 -1.6 -1.6", "W 3.194 -0.006 -0.005", "W -0.006 -0.005 3.194", "W -0.009 3.195 -0.008", "W -3.159 0.001 0.001", "W 0.001 -3.158 0.002", "W 0 0.001 -3.159", "W 3.142 3.142 0.022", "W 0.023 3.142 3.142", "W 3.144 0.021 3.144"], "the atom and its nearest at the top, from its first site": ["Zr 0.792 0.792 0.792", "W 1.631 1.633 -1.672", "W 3.257 -0.048 -0.046", "W -1.672 1.633 1.631", "W -0.047 -0.048 3.257", "W 1.633 -1.673 1.634", "W -0.048 3.258 -0.049", "W -0.006 3.132 3.132", "W 1.59 -1.548 -1.547", "W -1.549 -1.548 1.59", "W 3.133 3.133 -0.006", "W -1.549 1.589 -1.549", "W 3.134 -0.004 3.134", "W 1.582 4.712 1.581", "W 0.002 -3.128 0.003", "W -3.129 0.002 0.003", "W 4.713 1.582 1.582", "W 1.582 1.582 4.714", "W 0.002 0.003 -3.129", "W -1.569 -1.57 -1.569", "W 3.154 3.155 3.153"]}, "run_times": ["r²SCAN relaxation of the perfect crystal (1 atoms): 5 s on 8 vCPUs (AMD EPYC).", "r²SCAN relaxations and nudged elastic band in the DFT code (63 atoms): 5,551 s on 16 vCPUs (Intel Xeon).", "r²SCAN single points along a jump, with their models in local orbitals, in the DFT code (63 atoms): 1,084 s on 16 vCPUs (Intel Xeon 6975P-C).", "PBEsol stresses of the perfect crystal, for its volume, in the DFT code (1 atoms): 7 s on 8 vCPUs (AMD EPYC).", "PBEsol single points along a jump, with their models in local orbitals, in the DFT code (63 atoms): 754 s on 16 vCPUs (Intel Xeon 6975P-C).", "RPBE stresses of the perfect crystal, for its volume, in the DFT code (1 atoms): 7 s on 8 vCPUs (AMD EPYC).", "RPBE single points along a jump, with their models in local orbitals, in the DFT code (63 atoms): 710 s on 16 vCPUs (AMD EPYC).", "LAK stresses of the perfect crystal, for its volume, in the DFT code (1 atoms): 7 s on 8 vCPUs (AMD EPYC).", "LAK single points along a jump, with their models in local orbitals, in the DFT code (63 atoms): 909 s on 16 vCPUs (Intel Xeon).", "r²SCAN residual resistivity in the DFT code (63 atoms): 84 s on 16 vCPUs (AMD EPYC 9R45)."]}